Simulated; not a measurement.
{"formula": "C6H14Cl4N4", "space_group": "Pnnm", "property": "electric field gradients and quadrupole couplings", "method": {"name": "r²SCAN+rVV10", "program": "dft", "known_error": "In our tests on 74 crystals, 83 quadrupole couplings of various elements lay typically 10% from the measured ones, and within 25% four times in five, though small ones can be far off."}, "notes": ["The gradients are for atoms at rest. Vzz is the tensor's principal value of largest size. A coupling is the size of eQVzz/h, for the isotope's tabulated quadrupole moment Q (Stone, IAEA, INDC(NDS)-0833, 2021). A site's number counts its element's sites in the structure's order.", "Our tests had no ²H, and no ¹⁴N in a molecule. Where water or a CH₃, NH₃ or NH₄ group turns, a measured coupling is an average, and can be far smaller.", "The remaining notes are on the crystal's structure and ground state.", "In a crystal of molecules, the gap in r²SCAN+rVV10 was typically 35 to 45% narrower than by G₀W₀ in our tests."], "caution": "Some of these results are doubtful; see the notes after them.", "structure": {"cell": {"a": 7.956, "b": 9.686, "c": 7.27}, "sites": [["C", "4e", 0, 0, 0.1893], ["C", "8h", 0.1366, 0.0536, 0.0954], ["H", "4e", 0, 0, 0.3381], ["H", "8h", 0.1217, 0.6389, 0.3646], ["H", "8h", 0.1896, 0.5281, 0.1977], ["H", "8h", 0.23, 0.1884, 0.2854], ["N", "8h", 0.2267, 0.6055, 0.2928], ["Cl", "4g", 0.1706, 0.384, 0], ["Cl", "4g", 0.3961, 0.8013, 0]], "relaxed_in": "r²SCAN+rVV10", "starting_structure": "a measured one from the Crystallography Open Database"}, "values": {"sites": {"C1": {"Vzz_1e21_V_per_m2": 2.3, "asymmetry": 0.19}, "C2": {"Vzz_1e21_V_per_m2": -2.61, "asymmetry": 0.6}, "H1": {"Vzz_1e21_V_per_m2": 2.85, "asymmetry": 0.11, "isotope": "2H", "quadrupole_coupling_size_MHz": 0.197, "highest_NQR_line_MHz": 0.153}, "H2": {"Vzz_1e21_V_per_m2": 2.65, "asymmetry": 0.09, "isotope": "2H", "quadrupole_coupling_size_MHz": 0.183, "highest_NQR_line_MHz": 0.141}, "H3": {"Vzz_1e21_V_per_m2": 2.05, "asymmetry": 0.05, "isotope": "2H", "quadrupole_coupling_size_MHz": 0.142, "highest_NQR_line_MHz": 0.108}, "H4": {"Vzz_1e21_V_per_m2": 2.57, "asymmetry": 0.07, "isotope": "2H", "quadrupole_coupling_size_MHz": 0.178, "highest_NQR_line_MHz": 0.136}, "N": {"Vzz_1e21_V_per_m2": 3.27, "asymmetry": 0.26, "isotope": "14N", "quadrupole_coupling_size_MHz": 1.62, "highest_NQR_line_MHz": 1.32}, "Cl1": {"Vzz_1e21_V_per_m2": -3.71, "asymmetry": 0.28, "Vzz_axis": "at 84° to the line to its nearest atom, an H", "isotope": "35Cl", "quadrupole_coupling_size_MHz": 7.34, "highest_NQR_line_MHz": 3.72}, "Cl2": {"Vzz_1e21_V_per_m2": -4.11, "asymmetry": 0.91, "Vzz_axis": "at 76° to the line to its nearest atom, an H", "isotope": "35Cl", "quadrupole_coupling_size_MHz": 8.12, "highest_NQR_line_MHz": 4.59}}}, "ground_state": {"method": "r²SCAN+rVV10", "program": "dft", "energy_above_hull_meV_per_atom": 131, "magnetic_order": "none"}, "notes_on_the_results": {"notes": ["By Löwdin's projections, Cl1's p orbital along the axis of Vzz holds 1.96 electrons, and the two across it 1.87 each on average; Cl2's p orbital along the axis of Vzz holds 1.96 electrons, and the two across it 1.85 each on average. These counts move charge from anions to cations, so they compare only between sites with like neighbours, and to about 0.03 electron. In our tests an imbalance of under 0.2 electron followed the gradient poorly.", "Where the asymmetry is near 1, Vzz's sign and axis say little."]}, "run_times": {"this_property": ["r²SCAN+rVV10 single point with electric field gradients (56 atoms, 72 k-points): 7 s on 16 vCPUs (AMD EPYC).", "r²SCAN+rVV10 single point (56 atoms, 72 k-points): 15 s on 16 vCPUs (AMD EPYC).", "Together these used 5.9 vCPU-minutes."]}}